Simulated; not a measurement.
{"formula": "AlGeP", "space_group": "P3m1", "property": "point defect", "of": {"defect": "S on P's site", "site": ["P", "1b", "1/3", "2/3", 0.0816]}, "method": {"name": "r²SCAN supercell at one k-point, searched from several starting structures in PBEsol, corrected for its size, and set against HSE06's band edges", "program": "VASP 6.6.1, with our DFT code for the band edges and the permittivity, and pydefect 0.10.1 for the correction"}, "notes": ["Charges from +1 to −1 were calculated, in a supercell of 54 atoms whose images lie 11.8 Å apart. There, at one mean-value k-point, away from Γ, VASP relaxed eleven defect structures with PBEsol, and then, with r²SCAN, the best at each charge that the defect held. A relaxation stops, often at its first step in the second functional, once it is predicted to gain under 4 meV more in the first or 8 meV in the second, and that gain is counted. One that runs out of steps may have up to 50 meV left. The size correction (after Kumagai and Oba) uses a static permittivity of 11.3 to 11.4 by axis. Of two sites it is on the one that is lowest at a charge of +1, by 0.25 eV in PBEsol. Its other charges were started only there, and on another site its levels may differ.", "Only the nearest neighbours are listed, so longer bonds may be left out."], "caution": "Some of these results are doubtful; see the notes after them.", "structure": {"cell": {"a": 3.92, "c": 9.641}, "sites": [["Al", "1a", 0, 0, 0], ["Al", "1b", "1/3", "2/3", 0.3268], ["Ge", "1a", 0, 0, 0.7411], ["Ge", "1c", "2/3", "1/3", 0.6521], ["P", "1b", "1/3", "2/3", 0.0816], ["P", "1c", "2/3", "1/3", 0.4067]], "relaxed_in": "r²SCAN", "starting_structure": "a calculated one from the Alexandria database"}, "values": {"host_band_gap_eV": 1.29, "stable_charges": [1, 0], "further_charges_may_be_stable": true, "transition_levels": [{"charges": "+1/0", "above_valence_band_eV": 1.25, "below_conduction_band_eV": 0.04, "kind": "shallow donor"}], "formation_energy_with_fermi_level_at_valence_band_top_eV": {"+1": 0.05, "0": 1.3}, "formation_energy_with_fermi_level_in_mid_gap_eV": 0.7, "growth_for_these_energies": {"favours_the_defect": "most", "chemical_potentials_from_elements_at_0_K_eV": {"S": -2.19, "P": -1.49}, "in_equilibrium_with": ["the phases into which the crystal would decompose, in its place", "elemental Ge", "solid AlP from the Materials Project", "solid Al₄GeS₄ (structure by analogy)"]}}, "ground_state": {"method": "r²SCAN", "program": "our DFT code", "energy_above_hull_meV_per_atom": 63, "magnetic_order": "none"}, "notes_on_the_results": {"notes": ["Aligned by the mean electrostatic potential, HSE06's valence-band top lies 0.21 eV below r²SCAN's, and its conduction-band bottom 0.08 eV above r²SCAN's, whose gap is 1.00 eV with the supercell's settings. Unless it is said below, a deep level stays put while those edges move, so its depth changes by that edge's shift.", "The level (+1/0) is shallow: no deeper state of its electron was found by a search that began in PBEsol, and a hydrogen-like model with a calculated band mass of 0.37 free-electron masses binds it by roughly 0.039 eV.", "At a charge of +1, it has 4 Al at 2.40 to 2.48 Å, where P had 4 Al at 2.36 to 2.40 Å.", "These energies put the crystal 63 meV per atom above its competing phases of other formulas, so it is taken as level with them, which narrows the chemical potentials' range or fixes them.", "At a charge of −1 the extra electrons spread widely from each of the search's usual starting structures that settled in PBEsol, whose conduction band lies too low. So four distorted starting structures were relaxed again at a k-point where that band lies 0.27 eV higher. The lowest structure that kept those electrons localised gave no such state back at the usual k-point, with its atoms held. A DX centre isn't ruled out.", "No growth is in equilibrium with so unstable a crystal. Its own atoms' chemical potentials are on average 0.06 eV higher than those that are used, and one element's may be many times that, which would shift the formation energies, but not the levels.", "The remaining notes are on the crystal's structure and ground state.", "At its size, the gap in r²SCAN is typically 20 to 40% too narrow, by our tests, and can be under half the real one."], "on_the_method": {"known_error": "Twenty donors' levels were 0.15 eV from measured ones on average, but the seven deeper than 0.1 eV were 0.4 off and the worst 1.4; formation energies were 0.5 eV off for Schottky and Frenkel pairs, nearly all in halides, and a like calculation of neutral oxygen vacancies was 0.8 eV off."}}, "run_times": {"this_property": ["Our DFT code, r²SCAN single point (6 atoms, 72 k-points): 6 s on 4 vCPUs (AMD EPYC).", "Our DFT code, HSE06 single point (6 atoms, 144 k-points): 27 s on 16 vCPUs (AMD EPYC).", "Our DFT code, r²SCAN single point with band energies (6 atoms, 144 k-points, bands at 4 k-points): 5 s on 4 vCPUs (AMD EPYC).", "Our DFT code, r²SCAN DFPT Γ-point phonons, permittivity and Born charges with their ground state (6 atoms, 243 k-points, 1,125-point k-mesh for the density and further k-points of its own for the field's response): 39 s on 16 vCPUs (AMD EPYC).", "pydefect, finite-size charge corrections, 11 runs: 2 s each on 4 vCPUs (Intel Xeon), summing to 22 s.", "Its runs, timed or not, include those on the perfect crystal, and any on an element, but not those behind its hull of competing phases."]}}